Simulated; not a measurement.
{"material": "amorphous SiO₂/largely crystalline HfO₂ with an oxide layer of 50% Tb and 50% Zr", "family": "dipole layers between amorphous silica and largely crystalline hafnia", "design": {"dopant": "Zr", "codopant": "Tb", "share": 50}, "added_cations_1e14_per_cm2": {"Tb": 3.63, "Zr": 3.63}, "method": "Learned potentials made this structure. NEP89 quenched the two films, and PET-MAD relaxed them, and then, with every mass set to 25 u, melted the middle of the stack at 5000 K, held it at 3200 K for 4.5 ps, cooled it to 1400 K in 9 ps and then to 100 K, and relaxed it. r²SCAN in our DFT code at 500 eV (PAW, Γ point, dipole correction) then relaxed it for up to 12 steps, towards 0.12 eV/Å. Atoms tagged 0 stayed where the potentials put them, and those tagged 2 moved as one body. The undoped stacks' and crystalline oxides' values were calculated beforehand in our DFT code, with the same PAW files. A threshold shift is the vacuum step of a blank, which is the same stack with a layer of HfO₂, less this stack's. The learned potential is poor for open 4f shells, so it melted Y in place of Tb, and only the DFT relaxation tells the two apart. There Tb is trivalent, with its 4f electrons held in the core, so their levels are left out of the gap.", "check_against_measurements": "This method missed its check: for six elements, differences between mean shifts were 0.32 V off, where 0.25 was allowed and predicting no change gives 0.44. That supports a large change's direction, and not its size. The other quantities are unchecked. No measured shift was compared for Tb. No measured shift was compared for Zr.", "limits": "There is no silicon channel, gate metal or fixed charge, and the layer was put at the interface by hand. The potentials have no explicit long-range electrostatics. PET-MAD's energies favour large dipoles more than r²SCAN's do, so it probably exaggerates differences between layers. The slab's free faces can set its gap. The melt's height is fixed by an assumed volume for each oxide, which the added thickness mostly repeats.", "note": "This is one small glass. Its step scatters from glass to glass by 0.6 to 1.2 V, depending on the layer, so only the mean of many is a prediction. A state's shares are as our DFT code divides it among the atoms, and another division would give other shares.", "caution": "Some of these results are doubtful; see the notes after them.", "zero_of_the_shifts": "The blank only adds HfO₂ to HfO₂, which should shift nothing, yet its vacuum step lies 0.26 ± 0.05 V from that of the stack with no layer, for an unknown cause. So the zero of these shifts is unsure by about that much, and those from the blank were mostly more negative than the measured ones.", "threshold_shift_of_all_cells_V": {"mean": -0.348, "standard_error": 0.06, "cells": 125, "mean_from_the_stack_with_no_layer": -0.085}, "r2SCAN": {"vacuum_step_hafnia_less_silica_eV": -0.561, "slab_gap_eV": 3.811, "highest_filled_state_shares": {"Si": 0.0, "O": 0.96, "Hf": 0.04, "Tb": 0.0, "Zr": 0.0}, "lowest_empty_state_shares": {"Si": 0.0, "O": 0.39, "Hf": 0.31, "Tb": 0.03, "Zr": 0.27}, "threshold_shift_V": -0.832, "largest_force_left_eV_per_angstrom": 0.116, "dopants": {"Tb": {"effective_coordination_number": 5.25, "oxygen_bond_angstrom": 2.264, "share_of_its_oxygens_on_Si": 0.15, "share_of_its_oxygens_on_Hf": 0.75}, "Zr": {"effective_coordination_number": 5.85, "oxygen_bond_angstrom": 2.116, "share_of_its_oxygens_on_Si": 0.06, "share_of_its_oxygens_on_Hf": 0.72}}, "Si_O_Si_bridges": 46, "oxygens_on_one_Si": 4, "O_O_bonds": 0}, "structure_from_the_learned_potentials": {"cell_angstrom": [10.5, 10.5, 29.0], "elements": "Si O O O O O O O O O Si Si O Si O O O O O Si O O Si Si Si O O Si O O O O O Si Si Si Si O O O Si O Si O O Si O Si O O O O O O O Si Si O O Si O Si Si O O Si O O O O O Si Hf Hf O Hf Hf O O O Hf O Hf O O O O O O O O O O O Hf Hf O O O O O O O O O O O Hf O O O Hf O Hf Hf O Hf O O Hf O Hf Hf O O Hf O O Hf O O Hf Hf O Hf O O O Hf O Hf O O Hf O O O O Tb Tb O O O Zr Zr Tb O Tb O Zr O O Zr O O O", "tags": "0100100000001111101000011001101000111101010101101010101100100110000111101112121222122222222111221122211212211212121112121222111221112121111212211111111111111111111111", "positions_angstrom": [[1.001, 0.464, 6.117], [0.738, 9.025, 9.814], [0.733, 9.462, 5.49], [10.414, 1.648, 5.776], [2.726, 8.555, 11.477], [9.079, 9.995, 8.454], [3.467, 5.588, 7.329], [7.79, 6.24, 5.129], [2.524, 7.428, 5.504], [0.857, 7.606, 7.442], [3.625, 1.691, 6.581], [9.263, 5.832, 5.712], [0.583, 9.716, 12.553], [4.11, 9.366, 11.368], [5.163, 2.52, 12.717], [7.198, 4.076, 12.341], [7.255, 6.618, 11.559], [1.061, 4.887, 7.679], [2.742, 2.575, 11.615], [0.24, 6.236, 8.072], [2.949, 3.075, 7.067], [9.174, 3.035, 7.809], [0.988, 7.881, 5.84], [7.857, 5.129, 11.316], [1.897, 3.684, 10.787], [4.939, 6.402, 5.181], [7.831, 2.153, 5.751], [9.754, 2.139, 10.738], [0.146, 6.289, 9.674], [4.55, 7.909, 7.261], [4.84, 1.737, 10.156], [6.599, 3.22, 7.809], [0.977, 0.293, 7.723], [2.572, 4.368, 7.942], [5.999, 3.744, 13.408], [0.087, 10.274, 8.982], [0.271, 5.919, 11.244], [7.425, 8.981, 10.305], [10.41, 6.859, 5.119], [5.348, 8.448, 11.894], [3.802, 6.824, 6.296], [8.307, 2.336, 9.996], [9.294, 2.764, 6.185], [7.75, 4.742, 9.714], [5.089, 1.95, 5.913], [6.429, 7.797, 10.854], [2.804, 4.075, 9.5], [7.906, 3.385, 8.786], [0.401, 3.256, 10.338], [3.947, 0.714, 7.814], [3.991, 0.271, 12.184], [9.305, 6.053, 7.336], [10.485, 0.835, 10.157], [6.349, 5.993, 7.291], [1.594, 5.059, 11.614], [4.195, 1.815, 11.662], [7.565, 9.588, 8.785], [6.233, 4.165, 5.354], [0.453, 7.375, 11.994], [6.339, 5.727, 5.684], [6.504, 0.295, 8.559], [4.958, 0.53, 9.056], [1.123, 8.799, 11.366], [2.498, 0.951, 5.669], [7.126, 8.416, 7.766], [6.422, 2.822, 6.222], [9.533, 4.225, 5.459], [9.418, 5.242, 11.778], [5.66, 7.155, 9.577], [7.204, 10.115, 20.26], [4.428, 9.701, 9.815], [5.906, 7.376, 7.996], [1.721, 5.039, 19.473], [8.696, 3.658, 19.358], [8.448, 3.506, 17.323], [8.8, 7.043, 23.452], [5.867, 0.4, 19.027], [1.796, 8.298, 21.868], [3.589, 9.211, 20.239], [1.8, 0.323, 22.062], [3.549, 9.71, 22.351], [5.299, 8.298, 21.87], [4.906, 7.52, 19.923], [0.052, 5.894, 23.876], [3.549, 3.087, 23.823], [8.799, 5.571, 22.066], [0.049, 8.333, 23.824], [5.298, 3.047, 21.866], [7.045, 3.086, 23.822], [7.048, 8.336, 23.827], [3.55, 0.647, 23.876], [4.337, 1.731, 19.389], [3.55, 4.418, 20.241], [10.398, 10.252, 15.038], [3.549, 4.458, 22.351], [0.049, 9.708, 22.354], [3.005, 6.786, 19.384], [7.602, 0.385, 17.809], [0.05, 3.085, 23.821], [7.048, 0.646, 23.881], [1.8, 3.048, 21.866], [10.153, 10.476, 17.573], [9.577, 1.905, 19.496], [3.55, 5.896, 23.879], [0.514, 6.803, 19.926], [8.798, 8.298, 21.87], [5.301, 0.322, 22.062], [1.335, 10.186, 16.593], [5.421, 5.861, 18.558], [5.298, 5.572, 22.063], [1.904, 1.736, 16.098], [7.049, 9.708, 22.356], [2.882, 4.889, 15.776], [1.801, 7.043, 23.45], [5.324, 3.837, 19.43], [2.174, 3.326, 18.229], [6.994, 2.246, 16.689], [8.798, 0.322, 22.067], [6.761, 2.322, 18.971], [5.3, 1.793, 23.45], [6.969, 7.299, 19.979], [8.799, 1.794, 23.451], [5.299, 7.043, 23.452], [7.048, 5.897, 23.876], [5.419, 8.78, 18.4], [3.561, 1.888, 17.591], [10.452, 9.388, 20.185], [0.05, 0.646, 23.877], [1.8, 1.795, 23.45], [10.474, 4.348, 20.174], [4.129, 7.197, 16.242], [1.778, 8.392, 19.69], [7.048, 4.459, 22.351], [0.793, 6.513, 14.926], [0.05, 4.459, 22.351], [2.079, 8.79, 15.224], [7.055, 4.447, 20.27], [0.934, 5.461, 17.477], [9.035, 0.119, 19.324], [1.802, 5.573, 22.06], [1.457, 3.74, 16.356], [3.545, 8.337, 23.822], [8.798, 3.048, 21.868], [2.146, 6.862, 16.329], [5.113, 5.02, 13.727], [6.52, 3.245, 14.913], [10.278, 3.721, 15.298], [9.552, 2.057, 12.31], [4.697, 9.264, 16.265], [5.106, 5.178, 15.848], [8.62, 8.475, 18.243], [1.437, 8.336, 17.664], [6.773, 8.728, 16.194], [0.324, 8.357, 14.144], [9.046, 7.353, 19.902], [9.297, 5.576, 16.241], [8.067, 1.031, 15.39], [9.806, 1.791, 14.321], [9.234, 7.967, 15.308], [6.94, 7.187, 17.775], [3.095, 10.407, 17.54], [5.026, 3.414, 17.339], [8.567, 9.698, 16.278], [7.167, 5.961, 16.222], [8.693, 5.882, 18.476], [5.323, 0.888, 16.916]]}, "structure_after_r2SCAN": {"cell_angstrom": [10.5, 10.5, 29.0], "elements": "Si O O O O O O O O O Si Si O Si O O O O O Si O O Si Si Si O O Si O O O O O Si Si Si Si O O O Si O Si O O Si O Si O O O O O O O Si Si O O Si O Si Si O O Si O O O O O Si Hf Hf O Hf Hf O O O Hf O Hf O O O O O O O O O O O Hf Hf O O O O O O O O O O O Hf O O O Hf O Hf Hf O Hf O O Hf O Hf Hf O O Hf O O Hf O O Hf Hf O Hf O O O Hf O Hf O O Hf O O O O Tb Tb O O O Zr Zr Tb O Tb O Zr O O Zr O O O", "tags": "0100100000001111101000011001101000111101010101101010101100100110000111101112121222122222222111221122211212211212121112121222111221112121111212211111111111111111111111", "positions_angstrom": [[1.001, 0.464, 6.117], [0.776, 9.027, 9.746], [0.733, 9.462, 5.49], [10.414, 1.648, 5.776], [2.741, 8.519, 11.436], [9.079, 9.995, 8.454], [3.467, 5.588, 7.329], [7.79, 6.24, 5.129], [2.524, 7.428, 5.504], [0.857, 7.606, 7.442], [3.625, 1.691, 6.581], [9.263, 5.832, 5.712], [0.617, 9.831, 12.367], [4.103, 9.362, 11.346], [5.08, 2.568, 12.682], [7.099, 4.14, 12.258], [7.284, 6.662, 11.541], [1.061, 4.887, 7.679], [2.689, 2.567, 11.564], [0.24, 6.236, 8.072], [2.949, 3.075, 7.067], [9.174, 3.035, 7.809], [0.988, 7.881, 5.84], [7.844, 5.165, 11.266], [1.875, 3.712, 10.757], [4.939, 6.402, 5.181], [7.831, 2.153, 5.751], [9.776, 2.175, 10.697], [0.136, 6.296, 9.667], [4.55, 7.909, 7.261], [4.822, 1.74, 10.137], [6.599, 3.22, 7.809], [0.977, 0.293, 7.723], [2.572, 4.368, 7.942], [5.793, 3.936, 13.232], [0.085, 10.28, 8.974], [0.248, 5.952, 11.245], [7.422, 9.002, 10.305], [10.41, 6.859, 5.119], [5.349, 8.467, 11.885], [3.802, 6.824, 6.296], [8.3, 2.349, 9.996], [9.294, 2.764, 6.185], [7.755, 4.766, 9.673], [5.089, 1.95, 5.913], [6.427, 7.82, 10.847], [2.821, 4.122, 9.503], [7.906, 3.385, 8.786], [0.406, 3.284, 10.232], [3.947, 0.714, 7.814], [3.96, 0.276, 12.151], [9.305, 6.053, 7.336], [10.478, 0.854, 10.13], [6.349, 5.993, 7.291], [1.55, 5.058, 11.622], [4.144, 1.825, 11.625], [7.565, 9.588, 8.785], [6.233, 4.165, 5.354], [0.415, 7.426, 11.941], [6.339, 5.727, 5.684], [6.504, 0.295, 8.559], [4.959, 0.529, 9.049], [1.147, 8.788, 11.296], [2.498, 0.951, 5.669], [7.126, 8.416, 7.766], [6.422, 2.822, 6.222], [9.533, 4.225, 5.459], [9.397, 5.245, 11.749], [5.664, 7.159, 9.576], [6.844, 10.636, 20.025], [4.435, 9.697, 9.8], [5.906, 7.376, 7.996], [1.368, 5.567, 19.265], [8.361, 4.154, 19.16], [8.16, 3.988, 17.129], [8.446, 7.578, 23.208], [5.486, 0.899, 18.81], [1.442, 8.832, 21.623], [3.227, 9.721, 19.998], [1.445, 0.858, 21.818], [3.194, 10.244, 22.107], [4.944, 8.832, 21.625], [4.546, 8.035, 19.675], [-0.302, 6.428, 23.631], [3.194, 3.621, 23.578], [8.445, 6.106, 21.822], [-0.305, 8.868, 23.58], [4.943, 3.582, 21.622], [6.69, 3.62, 23.578], [6.694, 8.871, 23.583], [3.196, 1.181, 23.632], [3.976, 2.286, 19.16], [3.224, 5.019, 20.004], [10.106, 10.675, 14.814], [3.195, 4.993, 22.107], [-0.305, 10.243, 22.11], [2.618, 7.334, 18.929], [7.227, 0.865, 17.596], [-0.305, 3.62, 23.576], [6.694, 1.181, 23.636], [1.445, 3.583, 21.622], [9.771, 11.031, 17.324], [9.259, 2.412, 19.288], [3.195, 6.43, 23.634], [0.156, 7.33, 19.732], [8.444, 8.832, 21.625], [4.946, 0.857, 21.818], [0.985, 10.739, 16.394], [5.069, 6.396, 18.362], [4.944, 6.107, 21.819], [1.438, 2.302, 15.849], [6.694, 10.243, 22.112], [2.606, 5.431, 15.612], [1.446, 7.578, 23.205], [4.982, 4.387, 19.193], [1.829, 3.861, 18.017], [6.7, 2.718, 16.555], [8.444, 0.856, 21.823], [6.415, 2.827, 18.764], [4.945, 2.328, 23.206], [6.597, 7.861, 19.731], [8.444, 2.329, 23.207], [4.944, 7.578, 23.208], [6.693, 6.432, 23.632], [5.047, 9.309, 18.159], [3.217, 2.455, 17.384], [10.088, 9.917, 19.933], [-0.305, 1.181, 23.632], [1.446, 2.33, 23.205], [10.115, 4.876, 19.941], [3.911, 7.69, 16.044], [1.4, 8.916, 19.468], [6.693, 4.994, 22.107], [0.579, 7.028, 14.893], [-0.304, 4.994, 22.106], [1.872, 9.307, 15.123], [6.708, 4.976, 20.033], [0.604, 5.995, 17.32], [8.673, 0.647, 19.086], [1.447, 6.108, 21.815], [1.126, 4.341, 16.15], [3.191, 8.872, 23.577], [8.444, 3.582, 21.623], [1.934, 7.413, 16.299], [4.846, 5.203, 13.329], [6.238, 3.689, 14.793], [9.963, 4.365, 15.084], [9.618, 2.179, 12.266], [4.332, 9.817, 16.0], [4.818, 5.621, 15.471], [8.26, 8.971, 17.972], [1.019, 8.924, 17.466], [6.417, 9.244, 15.944], [0.103, 8.779, 14.04], [8.672, 7.869, 19.655], [8.99, 6.171, 16.054], [7.782, 1.518, 15.222], [9.592, 2.319, 14.318], [8.904, 8.412, 15.088], [6.541, 7.699, 17.515], [2.739, 10.989, 17.332], [4.712, 3.957, 17.109], [8.221, 10.155, 16.049], [6.81, 6.463, 15.987], [8.319, 6.405, 18.255], [4.969, 1.419, 16.724]]}, "notes_on_the_results": {"known_limit": "Where our DFT code holds a lanthanide's 4f shell in the core, it uses pslibrary's PAW files with an added f projector. That projector was set by agreement with VASP, so a repeat in VASP isn't wholly independent. "}, "run_times": ["melt and quench of 2 cells with the learned potential PET-MAD, 64 runs (166 atoms): 2,493 to 5,575 s each on 4 vCPUs (AMD EPYC, Intel Xeon).", "r²SCAN relaxation in our DFT code, 127 runs (166 atoms): 112 to 939 s each on 16 vCPUs (AMD EPYC, Intel Xeon).", "HSE06 single point in our DFT code, 4 runs (166 atoms): 434 to 899 s each on 16 vCPUs (AMD EPYC, Intel Xeon)."]}